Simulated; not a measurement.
{"series": "Guests put into the same voids of amorphous Ta₄N", "what_changes": "the guest", "about": "These values are gathered from the members' own records, and the series may have further members that aren't given here. A pair of members is compared in the methods that have both. The methods disagree on it if two put it in opposite orders, each by more than any stated margin, and it's otherwise too close to tell if one is within that margin. Signs are counted likewise. A percentage is null where the mean size is within the margin. Agreement between methods doesn't show that they're right.", "quantities": [{"quantity": "the mean solution energy of an extra atom that was put into a void, against its element, in eV", "methods_and_checks": ["Plane-wave PAW DFT, on paths that a learned potential proposed, in cells of 100 to 120 atoms that learned potentials quenched. The other methods are single points on them, and PBEsol's and RPBE's are scaled to their own volumes. This missed its check. It rests on three loose measurements of Cu's activation energy, with a mark of 25% on average. The last probably includes the energy of solution, and our mean top over the element is 58% under it. We found no value that we could use for amorphous Ta–N, Ta–Si–N, Ti–Si–N, W–N or a carbide. In 32 scored cases in metallic glasses the same barrier was on average 53% off, and too low in all. So these single hops' barriers and rates shouldn't be taken for those of long-range diffusion. No solution energy was checked. Sites differ, so in nitrides and carbides a case's mean solution energy has a standard error of about 0.24 eV (34% of its typical size), and its mean barrier one of 0.23 eV (18%). In other hosts those are 0.16 eV (26%) and 0.18 eV (16%)."], "members": [{"member": "Li", "note": "Its record has doubts on 2 of 6 places.", "r²SCAN": 0.34, "PBEsol": 0.29, "RPBE": 0.39}, {"member": "Be", "PBEsol": -0.77, "RPBE": -0.69}, {"member": "B", "note": "In 1 of 6 places it took a host atom's site.", "r²SCAN": -1.29, "PBEsol": -1.29, "RPBE": -1.18}, {"member": "Na", "note": "In 1 of 6 places it took a host atom's site.", "r²SCAN": 2.49, "RPBE": 2.62}, {"member": "Al", "r²SCAN": -0.56, "PBEsol": -0.52, "RPBE": -0.48}, {"member": "Si", "r²SCAN": -1.58, "PBEsol": -1.67, "RPBE": -1.44}, {"member": "P", "r²SCAN": -2.5, "PBEsol": -2.58, "RPBE": -2.2}, {"member": "K", "note": "In 1 of 6 places it took a host atom's site. Its record has doubts on 1 of 6 places.", "r²SCAN": 4.57, "PBEsol": 4.5, "RPBE": 4.84}, {"member": "Ti", "note": "In 1 of 6 places it took a host atom's site.", "r²SCAN": -0.64, "PBEsol": -0.69, "RPBE": -0.5}, {"member": "V", "note": "In 1 of 6 places it took a host atom's site. Its record has doubts on 1 of 6 places.", "RPBE": -0.29}, {"member": "Cr"}, {"member": "Mn"}, {"member": "Fe"}, {"member": "Co"}, {"member": "Ni"}, {"member": "Cu", "r²SCAN": -0.25, "PBEsol": -0.33, "RPBE": -0.16}, {"member": "Zn", "PBEsol": -0.22, "RPBE": -0.02}, {"member": "Ga", "r²SCAN": -0.7, "PBEsol": -0.7, "RPBE": -0.49}, {"member": "Ge", "note": "Its record has doubts on 1 of 6 places.", "r²SCAN": -1.09, "PBEsol": -1.18, "RPBE": -0.89}, {"member": "Y", "note": "In 4 of 6 places it took a host atom's site.", "PBEsol": 1.13}, {"member": "Zr", "note": "In 1 of 6 places it took a host atom's site.", "r²SCAN": 0.06, "PBEsol": -0.04, "RPBE": 0.12}, {"member": "Nb", "note": "In 1 of 6 places it took a host atom's site. Its record has doubts on 1 of 6 places.", "r²SCAN": -0.09, "PBEsol": -0.1, "RPBE": -0.01}, {"member": "Mo", "note": "In 1 of 6 places it took a host atom's site. Its record has doubts on 3 of 6 places.", "r²SCAN": 0.05, "PBEsol": 0.02, "RPBE": 0.08}, {"member": "Ru", "r²SCAN": -0.84, "PBEsol": -0.72, "RPBE": -0.74}, {"member": "Rh", "note": "In 1 of 6 places it took a host atom's site.", "r²SCAN": -1.47, "PBEsol": -1.38, "RPBE": -1.34}, {"member": "Pd", "note": "In 1 of 6 places it took a host atom's site. Its record has doubts on 1 of 6 places.", "r²SCAN": -0.93, "PBEsol": -1.03, "RPBE": -0.85}, {"member": "Ag", "note": "In 2 of 6 places it took a host atom's site. Its record has doubts on 1 of 6 places.", "r²SCAN": 0.63, "PBEsol": 0.46, "RPBE": 0.69}, {"member": "In", "r²SCAN": 0.46, "PBEsol": 0.5, "RPBE": 0.73}, {"member": "Sn", "r²SCAN": 0.05, "PBEsol": 0.07, "RPBE": 0.26}, {"member": "Sb", "note": "In 1 of 6 places it took a host atom's site. Its record has doubts on 2 of 6 places.", "r²SCAN": -0.16, "PBEsol": -0.21, "RPBE": 0.05}, {"member": "La", "note": "In 2 of 6 places it took a host atom's site.", "PBEsol": 1.83, "RPBE": 2.07}, {"member": "Hf", "note": "In 1 of 6 places it took a host atom's site.", "r²SCAN": 0.03, "PBEsol": -0.02, "RPBE": 0.14}, {"member": "Ta", "note": "In 1 of 6 places it took a host atom's site. Its record has doubts on 1 of 6 places.", "PBEsol": 0.13, "RPBE": 0.24}, {"member": "W", "note": "In 2 of 6 places it took a host atom's site.", "r²SCAN": 0.29, "PBEsol": 0.26, "RPBE": 0.33}, {"member": "Re", "note": "In 1 of 6 places it took a host atom's site. Its record has doubts on 1 of 6 places.", "r²SCAN": -0.43, "PBEsol": -0.3, "RPBE": -0.32}, {"member": "Ir", "r²SCAN": -1.62, "PBEsol": -1.44, "RPBE": -1.48}, {"member": "Pt", "note": "In 1 of 6 places it took a host atom's site. Its record has doubts on 1 of 6 places.", "r²SCAN": -1.93, "PBEsol": -1.82, "RPBE": -1.75}, {"member": "Au", "note": "In 1 of 6 places it took a host atom's site. Its record has doubts on 1 of 6 places.", "r²SCAN": -0.44, "PBEsol": -0.52, "RPBE": -0.32}, {"member": "Bi", "note": "In 1 of 6 places it took a host atom's site.", "r²SCAN": 1.11, "PBEsol": 1.03, "RPBE": 1.29}]}, {"quantity": "the mean barrier of the lowest single hop that was found from where it came to rest, in eV", "methods_and_checks": ["Plane-wave PAW DFT, on paths that a learned potential proposed, in cells of 100 to 120 atoms that learned potentials quenched. The other methods are single points on them, and PBEsol's and RPBE's are scaled to their own volumes. This missed its check. It rests on three loose measurements of Cu's activation energy, with a mark of 25% on average. The last probably includes the energy of solution, and our mean top over the element is 58% under it. We found no value that we could use for amorphous Ta–N, Ta–Si–N, Ti–Si–N, W–N or a carbide. In 32 scored cases in metallic glasses the same barrier was on average 53% off, and too low in all. So these single hops' barriers and rates shouldn't be taken for those of long-range diffusion. No solution energy was checked. Sites differ, so in nitrides and carbides a case's mean solution energy has a standard error of about 0.24 eV (34% of its typical size), and its mean barrier one of 0.23 eV (18%). In other hosts those are 0.16 eV (26%) and 0.18 eV (16%)."], "members": [{"member": "Li", "note": "Its record has doubts on 2 of 6 places.", "r²SCAN": 1.79, "PBEsol": 1.79, "RPBE": 1.65}, {"member": "Be", "r²SCAN": 1.98, "PBEsol": 1.89, "RPBE": 1.8}, {"member": "B", "note": "In 1 of 6 places it took a host atom's site.", "r²SCAN": 1.75, "PBEsol": 1.71, "RPBE": 1.62}, {"member": "Na", "note": "In 1 of 6 places it took a host atom's site.", "r²SCAN": 2.07, "PBEsol": 2.0, "RPBE": 1.92}, {"member": "Al", "r²SCAN": 2.17, "PBEsol": 2.1, "RPBE": 2.06}, {"member": "Si", "r²SCAN": 2.39, "PBEsol": 2.29, "RPBE": 2.2}, {"member": "P", "r²SCAN": 2.23, "PBEsol": 2.23, "RPBE": 2.03}, {"member": "K", "note": "5 of 6 places gave a value. In 1 of 6 places it took a host atom's site. Its record has doubts on 1 of 6 places.", "r²SCAN": 1.69, "PBEsol": 1.64, "RPBE": 1.54}, {"member": "Ti", "note": "In 1 of 6 places it took a host atom's site.", "r²SCAN": 2.43, "PBEsol": 2.39, "RPBE": 2.2}, {"member": "V", "note": "In 1 of 6 places it took a host atom's site. Its record has doubts on 1 of 6 places.", "r²SCAN": 2.26, "PBEsol": 2.25, "RPBE": 2.14}, {"member": "Cr"}, {"member": "Mn"}, {"member": "Fe"}, {"member": "Co"}, {"member": "Ni"}, {"member": "Cu", "PBEsol": 2.04, "RPBE": 1.93}, {"member": "Zn", "PBEsol": 2.39, "RPBE": 2.24}, {"member": "Ga", "r²SCAN": 2.16, "PBEsol": 2.12, "RPBE": 1.98}, {"member": "Ge", "note": "Its record has doubts on 1 of 6 places.", "r²SCAN": 2.12, "PBEsol": 2.05, "RPBE": 1.94}, {"member": "Y", "note": "In 4 of 6 places it took a host atom's site.", "r²SCAN": 2.78, "PBEsol": 2.68, "RPBE": 2.62}, {"member": "Zr", "note": "In 1 of 6 places it took a host atom's site.", "r²SCAN": 2.24, "PBEsol": 2.19, "RPBE": 2.06}, {"member": "Nb", "note": "In 1 of 6 places it took a host atom's site. Its record has doubts on 1 of 6 places.", "PBEsol": 2.49, "RPBE": 2.36}, {"member": "Mo", "note": "In 1 of 6 places it took a host atom's site. Its record has doubts on 3 of 6 places.", "r²SCAN": 2.27, "PBEsol": 2.21, "RPBE": 2.13}, {"member": "Ru", "r²SCAN": 2.13, "PBEsol": 2.07, "RPBE": 1.97}, {"member": "Rh", "note": "In 1 of 6 places it took a host atom's site.", "RPBE": 2.46}, {"member": "Pd", "note": "In 1 of 6 places it took a host atom's site. Its record has doubts on 1 of 6 places.", "r²SCAN": 2.23, "PBEsol": 2.23, "RPBE": 2.06}, {"member": "Ag", "note": "In 2 of 6 places it took a host atom's site. Its record has doubts on 1 of 6 places.", "r²SCAN": 2.19, "PBEsol": 2.14, "RPBE": 2.04}, {"member": "In", "r²SCAN": 2.22, "PBEsol": 2.14, "RPBE": 2.07}, {"member": "Sn", "r²SCAN": 2.29, "PBEsol": 2.24, "RPBE": 2.11}, {"member": "Sb", "note": "In 1 of 6 places it took a host atom's site. Its record has doubts on 2 of 6 places.", "r²SCAN": 2.31, "PBEsol": 2.24, "RPBE": 2.14}, {"member": "La", "note": "In 2 of 6 places it took a host atom's site.", "r²SCAN": 3.3, "PBEsol": 3.27, "RPBE": 3.14}, {"member": "Hf", "note": "In 1 of 6 places it took a host atom's site.", "PBEsol": 2.36, "RPBE": 2.26}, {"member": "Ta", "note": "In 1 of 6 places it took a host atom's site. Its record has doubts on 1 of 6 places.", "r²SCAN": 2.39, "PBEsol": 2.31, "RPBE": 2.21}, {"member": "W", "note": "In 2 of 6 places it took a host atom's site.", "PBEsol": 2.49, "RPBE": 2.35}, {"member": "Re", "note": "In 1 of 6 places it took a host atom's site. Its record has doubts on 1 of 6 places.", "r²SCAN": 2.43, "PBEsol": 2.39, "RPBE": 2.27}, {"member": "Ir", "r²SCAN": 2.5, "PBEsol": 2.5, "RPBE": 2.36}, {"member": "Pt", "note": "In 1 of 6 places it took a host atom's site. Its record has doubts on 1 of 6 places.", "r²SCAN": 2.64, "PBEsol": 2.59, "RPBE": 2.46}, {"member": "Au", "note": "In 1 of 6 places it took a host atom's site. Its record has doubts on 1 of 6 places.", "r²SCAN": 2.31, "PBEsol": 2.25, "RPBE": 2.13}, {"member": "Bi", "note": "In 1 of 6 places it took a host atom's site.", "r²SCAN": 2.51, "PBEsol": 2.42, "RPBE": 2.28}]}, {"quantity": "the mean energy at that hop's top, against the guest's element, in eV", "methods_and_checks": ["Plane-wave PAW DFT, on paths that a learned potential proposed, in cells of 100 to 120 atoms that learned potentials quenched. The other methods are single points on them, and PBEsol's and RPBE's are scaled to their own volumes. This missed its check. It rests on three loose measurements of Cu's activation energy, with a mark of 25% on average. The last probably includes the energy of solution, and our mean top over the element is 58% under it. We found no value that we could use for amorphous Ta–N, Ta–Si–N, Ti–Si–N, W–N or a carbide. In 32 scored cases in metallic glasses the same barrier was on average 53% off, and too low in all. So these single hops' barriers and rates shouldn't be taken for those of long-range diffusion. No solution energy was checked. Sites differ, so in nitrides and carbides a case's mean solution energy has a standard error of about 0.24 eV (34% of its typical size), and its mean barrier one of 0.23 eV (18%). In other hosts those are 0.16 eV (26%) and 0.18 eV (16%)."]}]}